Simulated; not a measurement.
{"formula": "SrPdIn2Sn", "space_group": "I4mm", "property": "Mössbauer parameters", "of": {"nucleus": "119Sn"}, "method": {"name": "r²SCAN", "program": "dft", "known_error": "In our tests its isomer shifts missed 27 measured ones by 0.12 mm/s on average, and its splittings were typically a quarter off, and too large for tin(II)."}, "notes": ["The parameters are for atoms at rest. Velocities are for the γ ray of 23.87 keV. The splitting has the sign of eQVzz, for the excited level's tabulated quadrupole moment Q of −132 mb (Stone, IAEA, INDC(NDS)-0833, 2021).", "The isomer shift is against CaSnO₃ or SnO₂, from the density at the nucleus by a straight line that is fitted to the measured shifts of 27 sites. How well it ranks similar crystals hasn't been tested.", "Spin–orbit coupling is left out, which can move the gradients at and beside In and Sn. In our tests it moved some heavy elements' by next to nothing, and Bi's in Bi₂Se₃ by over half."], "values": {"sites": {"Sn": {"isomer_shift_mm_per_s": 2.04, "quadrupole_splitting_mm_per_s": 0.29, "Vzz_1e21_V_per_m2": -3.48, "asymmetry": 0, "Vzz_axis": "along c (towards a neighbouring Pd)"}}}, "structure": {"cell": {"a": 4.593, "c": 12.19}, "sites": [["Sr", "2a", 0, 0, 0], ["Pd", "2a", 0, 0, 0.3816], ["In", "4b", 0, 0.5, 0.2632], ["Sn", "2a", 0, 0, 0.5989]], "relaxed_in": "r²SCAN", "starting_structure": "a guess, made by putting other elements into another crystal's structure, and relaxing or resizing it with learned potentials"}, "ground_state": {"method": "r²SCAN", "program": "dft", "energy_above_hull_meV_per_atom": 0, "magnetic_order": "none"}, "notes_on_the_results": {"notes": ["By Löwdin's projections, Sn's valence shell holds 1.33 s and 2.83 p electrons, of which the p orbital along the axis of Vzz holds 0.95 electrons, and the two across it 0.94 each on average. These counts move charge from anions to cations, so they compare only between sites with like neighbours, and to about 0.03 electron. In our tests an imbalance of under 0.2 electron followed the gradient poorly. In a few test crystals an s electron was worth about +3.6 mm/s of shift, and a p electron −0.4."]}, "run_times": {"this_property": ["r²SCAN single point with electric field gradients, 2 runs (5 atoms): 21 s (1,600 k-points) and 35 s (3,087 k-points) on 4 vCPUs (AMD EPYC).", "r²SCAN single point (5 atoms, 800 k-points): 18 s on 4 vCPUs (AMD EPYC).", "Together these used 4.9 vCPU-minutes."]}}